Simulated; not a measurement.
{"material": "Fd-3m PrPt₂(111) on Pnma Ni₂Si(001)", "family": "joints between two conductors", "design": {"substrate": "Ni2Si", "film": "PrPt2", "fit": 1}, "method": "One abrupt interface between two stoichiometric slabs in vacuum, at 0 K, with the film strained to the substrate. Indices are on the axes of each space group's standard setting. Each crystal was relaxed beforehand in r²SCAN+rVV10 in VASP. The learned potential PET-MAD ranked its faces and endings, and with D3 chose the arrangement, and but for magnetic metals and some other magnets set the film's thinning and inner displacements and each slab's far face, which DFT holds as they are. r²SCAN+rVV10 in our DFT code (PAW, 480 eV, dipole correction) relaxed up to 6 Å on each side of the interface, and the same atoms of each slab alone, for up to three pairs of endings. The values are those of the pair with the highest work of separation less the cost of its two cuts, which is the potential's less what the bare slabs gain in DFT.", "check_against_measurements": {"summary": "The works were compared with published values for 30 pairs. The 6 pairs of solid elements, whose values rest on estimated surface energies, were 0.27 J/m² off (root mean square), but the 24 of a metal on a carbide, nitride or boride, mostly measured as liquid drops and then raised by 28% (the median by which the solid metals' calculated surface energies exceed their liquids' measured surface tensions), were 1.3 J/m² too high on average, and their differences hardly beat predicting none (1.15 against 1.26 J/m²). The work functions of 41 faces, nearly all of elements, were 0.31 eV off, and 0.11 eV too low on average. Works between other compounds, and the distance, are unchecked. About a fifth of the library was added after this comparison: most of its magnets, ordered alloys and semimetals, every crystal of over 24 atoms, and those with Pr, Nd or a noble gas.", "properties": {"work of separation": {"bar": "missed, with an error in a change of 1.18 J/m², against a bar of 0.45 and 1.44 for predicting no change", "least_change_taken_as_resolved": "1.45 J/m²"}, "contact potential": {"bar": "missed, with an error in a change of 0.41 eV, against a bar of 0.30 and 0.82 for predicting no change", "least_change_taken_as_resolved": "0.45 eV"}}}, "warnings": ["The 4f electrons of Pr are held in the core, as for a trivalent atom, by pslibrary's PAW files with an added f projector that was set by agreement with VASP.", "Nothing tests how far the two crystals would react in time, or whether this interface could be grown. Other faces, endings or oxygen contents can give very different values."], "caution": "Some of these results are doubtful; see the notes after them.", "substrate": {"formula": "Ni2Si", "space_group": "Pnma", "lattice_lengths_A": [4.913, 3.698, 6.996], "face": "(001)", "cells_in_the_ending": 1, "outer_planes_before_relaxing": "Ni, Si at 0.4 Å, Ni at 1.0 Å, Ni at 1.6 Å", "on_the_relaxed_bare_face": "each element's outermost atom lies at a depth of 0.0 Å for Ni and 0.2 Å for Si", "bare_work_function_eV": 4.57}, "film": {"formula": "PrPt2", "space_group": "Fd-3m", "lattice_lengths_A": [7.769, 7.769, 7.769], "face": "(111)", "cells_in_the_ending": 1, "outer_planes_before_relaxing": "Pr, Pt at 0.6 Å, Pr at 1.1 Å, Pt₃ at 2.8 Å", "on_the_relaxed_bare_face": "each element's outermost atom lies at a depth of 0.0 Å for Pr and 0.5 Å for Pt", "note": "The lattice lengths are the unstrained crystal's, and the bare levels the strained film's.", "bare_work_function_eV": 3.6}, "fit": "4 cells of PrPt₂(111) on 6 of Ni₂Si(001), with [1-21] along [100], in 109.0 Å² and 216 atoms; the film is strained by +3.3% and +1.0% in the plane and −1.7% along its normal", "values": {"work_of_separation_J_per_m2": 3.45, "shortest_distance_across_A": 2.37, "contact_potential_eV": -0.97}, "standard_errors": {"work_of_separation_J_per_m2": 0.02, "contact_potential_eV": 0.09, "shortest_distance_across_A": 0.01}, "definitions": {"work_of_separation_J_per_m2": "The energy to part the interface into two relaxed slabs, with the film still strained.", "shortest_distance_across_A": "The shortest distance between an atom of the substrate and one of the film.", "contact_potential_eV": "The film's work function less the substrate's, on the bare faces that join.", "standard_errors": "Rough allowances for tied endings, a field in a slab, charge in r²SCAN's bands or a semimetal's gap on the k-mesh. They aren't statistical, and leave out the method's own error."}, "search": ["the learned potential PET-MAD, with D3's dispersion, relaxed 126 placings of 9 pairs of endings, and has a work of separation of 3.62 J/m² for this one", "Ni₂Si ends, before relaxing and in one cell of its face, in Ni, Si at 0.4 Å, Ni at 1.0 Å, Ni at 1.6 Å", "PrPt₂ ends, before relaxing and in one cell of its face, in Pr, Pt at 0.6 Å, Pr at 1.1 Å, Pt₃ at 2.8 Å", "the potential has no spin, and was given La in place of Pr"], "other_endings": ["in the same DFT with Ni₂Si ending in Ni, Si at 0.6 Å, Ni at 1.0 Å, Ni at 1.9 Å, which ranks 0.05 J/m² behind: contact potential −1.14 eV and work of separation 3.41 J/m², with a bare work function of 4.74 eV for Ni₂Si and Pt–Si nearest across (its joined cell's furthest atom, of Pr, moved 0.38 Å)", "in the same DFT with Ni₂Si ending in Ni, Si at 0.6 Å, Ni at 1.0 Å, Ni at 1.9 Å and PrPt₂ ending in Pt, Pr at 0.6 Å, Pt₃ at 2.2 Å, which ranks 0.17 J/m² behind: contact potential −1.50 eV and work of separation 3.18 J/m², with a bare work function of 4.74 eV for Ni₂Si, a bare work function of 3.24 eV for PrPt₂ and Pt–Si nearest across (its joined cell's furthest atom, of Ni, moved 0.62 Å; less sure, for a rearranged bare slab)", "another pair of endings ties with the first, in this ranking or in the potential's alone, so its values could have come first"], "bonding": "shortest distance across 2.37 Å (Pt–Si, the film's atom first); contacts within 1.17 times their covalent radii and 0.7 Å of both atoms' shortest: Pt–Si 3.7 per nm² at 2.37–2.46 Å, Pt–Ni 5.5 per nm² at 2.45–2.75 Å, Pr–Ni 20.2 per nm² at 2.61–3.27 Å, Pr–Si 3.7 per nm² at 3.09–3.29 Å", "structure": {"cell_A": [[0.0, 9.826, 0.0], [-11.094, 0.0, 0.0], [0.0, 0.0, 40.32]], "symbols": "Ni Si Ni Ni Si Ni Ni Si Ni Ni Si Ni Ni Si Ni Ni Si Ni Ni Si Ni Ni Si Ni Ni Si Ni Ni Si Ni Ni Si Ni Ni Si Ni Ni Si Ni Ni Si Ni Ni Si Ni Ni Si Ni Ni Si Ni Ni Si Ni Ni Si Ni Ni Si Ni Ni Si Ni Ni Si Ni Ni Si Ni Ni Si Ni Ni Si Ni Ni Si Ni Ni Si Ni Ni Si Ni Ni Si Ni Ni Si Ni Ni Si Ni Ni Si Ni Ni Si Ni Ni Si Ni Ni Si Ni Ni Si Ni Ni Si Ni Ni Si Ni Ni Si Ni Ni Si Ni Ni Si Ni Ni Si Ni Ni Si Ni Ni Si Ni Ni Si Ni Ni Si Ni Ni Si Ni Ni Si Ni Pt Pt Pt Pr Pt Pr Pt Pt Pt Pr Pt Pr Pt Pt Pt Pr Pt Pr Pt Pt Pt Pr Pt Pr Pt Pt Pt Pr Pt Pr Pt Pt Pt Pr Pt Pr Pt Pt Pt Pr Pt Pr Pt Pt Pt Pr Pt Pr Pt Pt Pt Pr Pt Pr Pt Pt Pt Pr Pt Pr Pt Pt Pt Pr Pt Pr Pt Pt Pt Pr Pt Pr", "substrate_atoms": 144, "positions_from_the_learned_potential_A": [[-6.47, 1.61, 7.18], [-6.47, 3.96, 7.38], [-4.62, 0.25, 8.11], [-4.62, 2.74, 8.48], [-6.47, 1.53, 9.34], [-6.47, 4.1, 9.68], [-4.62, 0.86, 10.52], [-4.62, 3.45, 10.85], [-6.47, 2.25, 11.57], [-6.47, 4.7, 12.13], [-4.62, 1.03, 12.78], [-4.62, 3.3, 13.16], [-6.47, 1.62, 13.99], [-6.47, 3.89, 14.37], [-4.63, 0.22, 15.05], [-4.61, 2.67, 15.59], [-6.46, 1.49, 16.31], [-6.48, 4.03, 16.63], [-4.66, 0.86, 17.54], [-4.63, 3.46, 17.82], [-6.43, 2.22, 18.74], [-6.4, 4.71, 19.0], [-4.66, 0.89, 19.92], [-4.35, 3.25, 20.02], [-6.47, 6.52, 7.18], [-6.47, 8.87, 7.38], [-4.62, 5.16, 8.11], [-4.62, 7.66, 8.48], [-6.47, 6.45, 9.34], [-6.47, 9.01, 9.68], [-4.62, 5.77, 10.52], [-4.62, 8.36, 10.85], [-6.47, 7.17, 11.57], [-6.47, 9.62, 12.13], [-4.62, 5.94, 12.78], [-4.62, 8.21, 13.16], [-6.47, 6.53, 13.99], [-6.47, 8.8, 14.37], [-4.62, 5.13, 15.05], [-4.64, 7.58, 15.6], [-6.45, 6.3, 16.24], [-6.49, 9.03, 16.67], [-4.58, 5.75, 17.53], [-4.61, 8.38, 17.81], [-6.45, 7.12, 18.37], [-6.69, 9.59, 19.21], [-4.59, 5.81, 19.92], [-4.9, 8.17, 20.02], [-2.77, 1.61, 7.18], [-2.77, 3.96, 7.38], [-0.93, 0.25, 8.11], [-0.92, 2.74, 8.48], [-2.77, 1.53, 9.34], [-2.77, 4.1, 9.68], [-0.92, 0.86, 10.52], [-0.92, 3.45, 10.85], [-2.77, 2.25, 11.57], [-2.77, 4.7, 12.13], [-0.92, 1.03, 12.78], [-0.92, 3.3, 13.16], [-2.77, 1.62, 13.99], [-2.77, 3.89, 14.37], [-0.92, 0.21, 15.02], [-0.94, 2.67, 15.62], [-2.79, 1.4, 16.24], [-2.76, 4.12, 16.67], [-0.92, 0.84, 17.44], [-0.93, 3.46, 17.96], [-2.77, 2.21, 18.39], [-2.56, 4.68, 19.2], [-0.86, 0.86, 19.71], [-2.15, 2.38, 20.65], [-2.77, 6.52, 7.18], [-2.77, 8.87, 7.38], [-0.93, 5.16, 8.11], [-0.92, 7.66, 8.48], [-2.77, 6.45, 9.34], [-2.77, 9.01, 9.68], [-0.92, 5.77, 10.52], [-0.92, 8.36, 10.85], [-2.77, 7.17, 11.57], [-2.77, 9.62, 12.13], [-0.92, 5.94, 12.78], [-0.92, 8.21, 13.16], [-2.77, 6.53, 13.99], [-2.77, 8.8, 14.37], [-0.93, 5.12, 15.04], [-0.92, 7.57, 15.6], [-2.79, 6.4, 16.3], [-2.77, 8.96, 16.62], [-0.98, 5.8, 17.51], [-0.95, 8.37, 17.88], [-2.82, 7.13, 18.73], [-2.85, 9.62, 18.99], [-0.9, 6.17, 19.88], [-0.79, 8.43, 20.12], [-10.17, 1.61, 7.18], [-10.17, 3.96, 7.38], [-8.32, 0.25, 8.11], [-8.32, 2.74, 8.48], [-10.17, 1.53, 9.34], [-10.17, 4.1, 9.68], [-8.32, 0.86, 10.52], [-8.32, 3.45, 10.85], [-10.17, 2.25, 11.57], [-10.17, 4.7, 12.13], [-8.32, 1.03, 12.78], [-8.32, 3.3, 13.16], [-10.17, 1.62, 13.99], [-10.17, 3.89, 14.37], [-8.32, 0.21, 15.04], [-8.33, 2.66, 15.61], [-10.15, 1.41, 16.28], [-10.17, 4.04, 16.62], [-8.27, 0.88, 17.52], [-8.3, 3.46, 17.88], [-10.17, 2.26, 18.51], [-10.3, 4.79, 18.91], [-8.35, 1.26, 19.88], [-8.46, 3.51, 20.12], [-10.17, 6.52, 7.18], [-10.17, 8.87, 7.38], [-8.32, 5.16, 8.11], [-8.32, 7.66, 8.48], [-10.17, 6.45, 9.34], [-10.17, 9.01, 9.68], [-8.32, 5.77, 10.52], [-8.32, 8.36, 10.85], [-10.17, 7.17, 11.57], [-10.17, 9.62, 12.13], [-8.32, 5.94, 12.78], [-8.32, 8.21, 13.16], [-10.17, 6.53, 13.99], [-10.17, 8.8, 14.37], [-8.32, 5.12, 15.02], [-8.3, 7.58, 15.62], [-10.19, 6.33, 16.28], [-10.16, 8.94, 16.62], [-8.32, 5.76, 17.44], [-8.31, 8.36, 17.97], [-10.17, 7.17, 18.52], [-10.05, 9.7, 18.91], [-8.39, 5.78, 19.72], [-7.09, 7.3, 20.64], [-10.21, 6.05, 33.14], [-1.84, 6.05, 33.14], [-0.48, 8.44, 33.14], [-8.8, 8.49, 32.21], [-8.8, 5.19, 31.01], [-0.48, 6.83, 30.54], [-7.4, 4.36, 28.85], [-10.18, 4.35, 28.84], [-8.8, 6.81, 28.84], [-0.47, 6.82, 27.17], [-8.8, 8.44, 26.63], [-8.81, 5.14, 26.15], [-1.81, 7.6, 24.5], [-10.16, 7.59, 24.38], [-0.43, 5.11, 24.38], [-8.67, 5.42, 22.84], [-0.54, 6.69, 22.18], [-9.32, 8.47, 21.29], [-4.66, 6.05, 33.14], [-7.38, 6.05, 33.14], [-6.02, 8.44, 33.14], [-3.25, 8.49, 32.21], [-3.25, 5.19, 31.01], [-6.03, 6.83, 30.54], [-1.86, 4.36, 28.85], [-4.64, 4.35, 28.84], [-3.25, 6.81, 28.84], [-6.02, 6.82, 27.17], [-3.23, 8.46, 26.68], [-3.24, 5.16, 26.01], [-7.38, 7.58, 24.41], [-4.62, 7.6, 24.53], [-6.0, 5.14, 24.45], [-2.93, 4.71, 22.48], [-5.32, 6.47, 22.16], [-3.04, 8.37, 21.81], [-1.89, 1.14, 33.14], [-4.61, 1.13, 33.14], [-3.25, 3.53, 33.14], [-0.48, 3.58, 32.21], [-0.48, 0.28, 31.01], [-3.25, 1.92, 30.54], [-10.18, 9.27, 28.85], [-1.86, 9.26, 28.84], [-0.48, 1.9, 28.84], [-3.25, 1.91, 27.17], [-0.47, 3.53, 26.63], [-0.45, 0.23, 26.15], [-4.65, 2.68, 24.53], [-1.89, 2.67, 24.42], [-3.26, 0.23, 24.46], [-0.6, 0.52, 22.84], [-3.93, 1.56, 22.16], [-11.03, 3.56, 21.28], [-7.43, 1.14, 33.14], [-10.16, 1.13, 33.14], [-8.8, 3.53, 33.14], [-6.03, 3.58, 32.21], [-6.02, 0.28, 31.01], [-8.8, 1.92, 30.54], [-4.63, 9.27, 28.85], [-7.41, 9.26, 28.84], [-6.02, 1.9, 28.84], [-8.79, 1.91, 27.17], [-6.04, 3.55, 26.68], [-6.03, 0.24, 26.01], [-10.2, 2.68, 24.38], [-7.46, 2.69, 24.5], [-8.84, 0.2, 24.39], [-6.32, 9.64, 22.48], [-8.73, 1.77, 22.18], [-6.22, 3.46, 21.81]], "relaxed_positions_A": [[-6.47, 1.61, 7.18], [-6.47, 3.96, 7.38], [-4.62, 0.25, 8.11], [-4.62, 2.74, 8.48], [-6.47, 1.53, 9.34], [-6.47, 4.1, 9.68], [-4.62, 0.86, 10.52], [-4.62, 3.45, 10.85], [-6.47, 2.25, 11.57], [-6.47, 4.7, 12.13], [-4.62, 1.03, 12.78], [-4.62, 3.3, 13.16], [-6.47, 1.62, 13.99], [-6.47, 3.89, 14.37], [-4.62, 0.22, 15.02], [-4.61, 2.68, 15.63], [-6.46, 1.47, 16.31], [-6.48, 4.05, 16.64], [-4.66, 0.86, 17.54], [-4.63, 3.49, 17.83], [-6.44, 2.2, 18.75], [-6.41, 4.7, 19.04], [-4.66, 0.86, 19.94], [-4.33, 3.18, 20.01], [-6.47, 6.52, 7.18], [-6.47, 8.87, 7.38], [-4.62, 5.16, 8.11], [-4.62, 7.66, 8.48], [-6.47, 6.45, 9.34], [-6.47, 9.01, 9.68], [-4.62, 5.77, 10.52], [-4.62, 8.36, 10.85], [-6.47, 7.17, 11.57], [-6.47, 9.62, 12.13], [-4.62, 5.94, 12.78], [-4.62, 8.21, 13.16], [-6.47, 6.53, 13.99], [-6.47, 8.8, 14.37], [-4.62, 5.14, 15.02], [-4.64, 7.59, 15.63], [-6.46, 6.3, 16.23], [-6.49, 9.04, 16.67], [-4.59, 5.77, 17.54], [-4.61, 8.4, 17.83], [-6.47, 7.12, 18.35], [-6.68, 9.59, 19.27], [-4.59, 5.78, 19.94], [-4.92, 8.1, 20.01], [-2.77, 1.61, 7.18], [-2.77, 3.96, 7.38], [-0.93, 0.25, 8.11], [-0.92, 2.74, 8.48], [-2.77, 1.53, 9.34], [-2.77, 4.1, 9.68], [-0.92, 0.86, 10.52], [-0.92, 3.45, 10.85], [-2.77, 2.25, 11.57], [-2.77, 4.7, 12.13], [-0.92, 1.03, 12.78], [-0.92, 3.3, 13.16], [-2.77, 1.62, 13.99], [-2.77, 3.89, 14.37], [-0.92, 0.21, 15.0], [-0.93, 2.68, 15.65], [-2.79, 1.39, 16.23], [-2.76, 4.13, 16.67], [-0.92, 0.83, 17.45], [-0.94, 3.48, 18.01], [-2.77, 2.21, 18.35], [-2.57, 4.67, 19.27], [-0.84, 0.87, 19.73], [-2.14, 2.39, 20.6], [-2.77, 6.52, 7.18], [-2.77, 8.87, 7.38], [-0.93, 5.16, 8.11], [-0.92, 7.66, 8.48], [-2.77, 6.45, 9.34], [-2.77, 9.01, 9.68], [-0.92, 5.77, 10.52], [-0.92, 8.36, 10.85], [-2.77, 7.17, 11.57], [-2.77, 9.62, 12.13], [-0.92, 5.94, 12.78], [-0.92, 8.21, 13.16], [-2.77, 6.53, 13.99], [-2.77, 8.8, 14.37], [-0.93, 5.13, 15.03], [-0.92, 7.58, 15.63], [-2.78, 6.39, 16.31], [-2.77, 8.97, 16.64], [-0.97, 5.81, 17.54], [-0.94, 8.37, 17.89], [-2.81, 7.12, 18.74], [-2.83, 9.61, 19.04], [-0.89, 6.15, 19.91], [-0.79, 8.41, 20.13], [-10.17, 1.61, 7.18], [-10.17, 3.96, 7.38], [-8.32, 0.25, 8.11], [-8.32, 2.74, 8.48], [-10.17, 1.53, 9.34], [-10.17, 4.1, 9.68], [-8.32, 0.86, 10.52], [-8.32, 3.45, 10.85], [-10.17, 2.25, 11.57], [-10.17, 4.7, 12.13], [-8.32, 1.03, 12.78], [-8.32, 3.3, 13.16], [-10.17, 1.62, 13.99], [-10.17, 3.89, 14.37], [-8.32, 0.22, 15.03], [-8.32, 2.67, 15.63], [-10.15, 1.41, 16.28], [-10.19, 4.05, 16.64], [-8.27, 0.89, 17.54], [-8.3, 3.46, 17.89], [-10.18, 2.25, 18.52], [-10.29, 4.78, 18.96], [-8.36, 1.24, 19.91], [-8.46, 3.5, 20.13], [-10.17, 6.52, 7.18], [-10.17, 8.87, 7.38], [-8.32, 5.16, 8.11], [-8.32, 7.66, 8.48], [-10.17, 6.45, 9.34], [-10.17, 9.01, 9.68], [-8.32, 5.77, 10.52], [-8.32, 8.36, 10.85], [-10.17, 7.17, 11.57], [-10.17, 9.62, 12.13], [-8.32, 5.94, 12.78], [-8.32, 8.21, 13.16], [-10.17, 6.53, 13.99], [-10.17, 8.8, 14.37], [-8.32, 5.12, 15.0], [-8.31, 7.59, 15.65], [-10.19, 6.32, 16.29], [-10.15, 8.96, 16.64], [-8.33, 5.75, 17.45], [-8.31, 8.39, 18.02], [-10.16, 7.17, 18.52], [-10.05, 9.69, 18.96], [-8.41, 5.78, 19.73], [-7.12, 7.31, 20.6], [-10.2, 5.99, 33.08], [-1.83, 5.99, 33.08], [-0.47, 8.38, 33.09], [-8.79, 8.43, 32.15], [-8.79, 5.13, 30.95], [-0.47, 6.77, 30.48], [-7.4, 4.3, 28.79], [-10.18, 4.29, 28.79], [-8.79, 6.75, 28.79], [-0.47, 6.76, 27.11], [-8.79, 8.4, 26.6], [-8.8, 5.09, 26.09], [-1.8, 7.55, 24.5], [-10.15, 7.55, 24.37], [-0.41, 5.07, 24.37], [-8.64, 5.37, 22.79], [-0.53, 6.68, 22.19], [-9.31, 8.48, 21.4], [-4.65, 5.99, 33.08], [-7.38, 5.99, 33.08], [-6.02, 8.38, 33.09], [-3.25, 8.43, 32.15], [-3.24, 5.13, 30.95], [-6.02, 6.77, 30.48], [-1.85, 4.3, 28.79], [-4.63, 4.29, 28.79], [-3.24, 6.75, 28.79], [-6.02, 6.76, 27.11], [-3.23, 8.41, 26.64], [-3.24, 5.1, 25.98], [-7.38, 7.56, 24.37], [-4.61, 7.55, 24.49], [-6.0, 5.1, 24.45], [-2.97, 4.73, 22.47], [-5.42, 6.46, 22.15], [-3.06, 8.32, 21.84], [-1.88, 1.08, 33.08], [-4.61, 1.08, 33.08], [-3.25, 3.47, 33.09], [-0.47, 3.52, 32.15], [-0.47, 0.22, 30.95], [-3.25, 1.86, 30.48], [-10.17, 9.21, 28.79], [-1.86, 9.21, 28.79], [-0.47, 1.84, 28.79], [-3.24, 1.85, 27.11], [-0.47, 3.48, 26.6], [-0.46, 0.18, 26.09], [-4.65, 2.63, 24.5], [-1.88, 2.65, 24.37], [-3.26, 0.18, 24.45], [-0.61, 0.46, 22.79], [-3.83, 1.54, 22.16], [-11.04, 3.57, 21.39], [-7.43, 1.08, 33.08], [-10.15, 1.08, 33.08], [-8.79, 3.47, 33.09], [-6.02, 3.52, 32.15], [-6.02, 0.22, 30.95], [-8.79, 1.86, 30.48], [-4.62, 9.21, 28.79], [-7.4, 9.21, 28.79], [-6.02, 1.84, 28.79], [-8.79, 1.85, 27.11], [-6.03, 3.5, 26.64], [-6.02, 0.18, 25.98], [-10.2, 2.63, 24.37], [-7.45, 2.63, 24.49], [-8.84, 0.16, 24.37], [-6.29, 9.65, 22.47], [-8.73, 1.76, 22.19], [-6.2, 3.41, 21.84]], "largest_force_eV_per_A": 0.052}, "notes_on_the_results": {"warnings": ["The joined cell has rearranged, moving an atom of Ni in Ni₂Si by 1.6 Å, and another search could end elsewhere."]}, "run_times": ["structure search with the learned potential PET-MAD and D3 (216 atoms): 794 s on 16 vCPUs (Intel Xeon).", "r²SCAN+rVV10 relaxation of a slab in our DFT code, 6 runs (72 to 216 atoms): 272 to 1,035 s each on 16 vCPUs (AMD EPYC, Intel Xeon).", "r²SCAN+rVV10 single point of a slab in our DFT code, 3 runs (216 atoms): 591 to 924 s each on 60 vCPUs (AMD EPYC, Intel Xeon).", "r²SCAN+rVV10 single point of a slab in our DFT code, 3 runs (72 to 144 atoms): 290 to 432 s each on 16 vCPUs (AMD EPYC, Intel Xeon).", "r²SCAN+rVV10 relaxation of a slab in our DFT code (72 atoms): 889 s on 16 vCPUs (AMD EPYC).", "r²SCAN+rVV10 single point of a slab in our DFT code (72 atoms): 596 s on 16 vCPUs (AMD EPYC)."]}